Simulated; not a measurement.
{"formula": "RhSn2", "space_group": "I4/mcm", "property": "electric field gradients and quadrupole couplings", "method": {"name": "r²SCAN", "program": "dft", "known_error": "In our tests on 74 crystals, 83 quadrupole couplings of various elements lay typically 10% from the measured ones, and within 25% four times in five, though small ones can be far off."}, "notes": ["The gradients are for atoms at rest. Vzz is the tensor's principal value of largest size.", "Spin–orbit coupling is left out, which can move the gradients at and beside Sn. In our tests it moved some heavy elements' by next to nothing, and Bi's in Bi₂Se₃ by over half.", "The remaining notes are on the crystal's structure and ground state.", "A real form can lie above another if it is made at high pressure or temperature. DFT can also misrank two forms, as r²SCAN puts rutile above anatase, and hcp Co above bcc."], "caution": "Some of these results are doubtful; see the notes after them.", "values": {"sites": {"Rh": {"Vzz_1e21_V_per_m2": -2.86, "asymmetry": 0.0, "Vzz_axis": "along c (towards a neighbouring Rh)"}, "Sn": {"Vzz_1e21_V_per_m2": -9.08, "asymmetry": 0.82}}}, "structure": {"cell": {"a": 6.428, "c": 5.722}, "sites": [["Rh", "4a", 0, 0, 0.25], ["Sn", "8h", 0.1625, 0.6625, 0]], "relaxed_in": "r²SCAN", "starting_structure": "a measured one from the Crystallography Open Database"}, "ground_state": {"method": "r²SCAN", "program": "dft", "energy_above_hull_meV_per_atom": 51, "magnetic_order": "none"}, "notes_on_the_results": {"notes": ["At Rh, a coarser mesh of k-points changes the gradient by 5%.", "By Löwdin's projections, Rh's d orbitals hold 8.49 electrons, and dxy + dx²−y² − (dxz + dyz)/2 − dz² is +0.02, with z along the axis of Vzz. These counts move charge from anions to cations, so they compare only between sites with like neighbours, and to about 0.03 electron. A positive imbalance makes Vzz more positive, but uneven p orbitals, which aren't counted, often outweigh it.", "At Sn, a coarser mesh of k-points may change the gradient by up to a quarter, or by 0.04 × 10²¹ V/m² where it is small.", "Where the asymmetry is near 1, Vzz's sign and axis say little.", "The remaining notes are on the crystal's structure and ground state.", "The crystal lies 51 meV per atom above another structure of this formula, one built by analogy with a form of IrSn₂, in space group Fm-3m."]}, "run_times": {"this_property": ["r²SCAN single point with electric field gradients (6 atoms, 15×15×15 k-mesh): 5 s on 16 vCPUs (AMD EPYC).", "r²SCAN single point with electric field gradients (6 atoms, 12×12×12 k-mesh): 16 s on 4 vCPUs (AMD EPYC).", "r²SCAN single point (6 atoms, 9×9×9 k-mesh): 10 s on 4 vCPUs (AMD EPYC).", "Together these used 3.1 vCPU-minutes."]}}